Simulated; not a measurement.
{"formula": "Cr0.5Mn0.5B4", "space_group": "Pnnm", "property": "random alloy", "of": {"alloy": "Cr1-xMnxB4", "x": 0.5}, "method": {"name": "r²SCAN on a special quasirandom cell of 80 atoms, at 0 K and without the entropy of mixing", "program": "The DFT code, and icet 4.0 for the arrangement", "known_error": "We have no test on such alloys, and in our tests on eight alloys of two metals, the mixing energy missed the measured or fitted one by 17 meV per atom on average, and by 48 in Cu–Au."}, "notes": ["In our tests on metals, r²SCAN made strong magnets' moments 14% too large on average, and gave moments to many that have no magnetic order, which can also shift a mixing energy.", "The distances are means over each shared site's 12 nearest atoms.", "r²SCAN puts the magnetic metals Cr, Fe and Co too low in energy beside many of their compounds, so one that has been made can seem unstable, most of all where that element is among its competing phases. In our tests, the formation energies of CoSb, Co₂P, Zr₂Co, HfCo₂, FeGe, FeSi and Cr₃Si lay about 0.1 to 0.2 eV per atom above measured ones, but those of Pt's alloys with Cr or Fe (CrPt₃, FePt, FePt₃ and Fe₃Pt) lay about as far below."], "values": {"mixing_energy_meV_per_atom": 2.0, "interaction_parameter_eV_per_shared_site": 0.039, "formation_energy_eV_per_atom": -0.251, "net_spin_moment_μB_per_atom": 0.0, "mean_sizes_of_spin_moments_in_atomic_spheres_μB": {"Cr": 0.26, "Mn": 0.64}, "density_g_per_cm3": 4.43, "volume_Å3_per_atom": 7.25, "volume_above_vegards_law_percent": 0.0, "mean_nearest_neighbour_distances_Å": {"Cr–B": 2.16, "Mn–B": 2.15}}, "structure": {"cell": {"a": 4.658, "b": 5.389, "c": 2.889}, "sites": [[{"Cr": 0.5, "Mn": 0.5}, "2a", 0, 0, 0], ["B", "4g", 0.1644, 0.3687, 0], ["B", "4g", 0.2299, 0.6825, 0]], "relaxed_in": "r²SCAN", "starting_structure": "one between the relaxed CrB4 and MnB4, both begun in the structure of CrB4, which is a calculated one from the Materials Project"}, "ground_state": {"method": "r²SCAN", "program": "dft", "energy_above_hull_meV_per_atom": 2}, "notes_on_the_results": {"notes": ["The mixing energy takes the end members on the cell's own k-points, and would be 2.0 meV per atom with them on their usual meshes. In our tests on small cells of metals, the k-points left errors of up to 4 meV per atom in the mixing energy.", "The cell's spins were started in the antiferromagnetic order that was found for MnB4. No other start was tried, so a lower state may exist, and a real alloy's spins may be disordered. The mixing energy is taken from each end member's own lowest state, which for CrB4 has no moments.", "The structure is the supercell's average, in CrB4's symmetry, and the atoms lie up to 0.07 Å from its sites. A learned potential took the relaxation's first steps, and DFT finished it.", "The formation energy is relative to antiferromagnetic bcc Cr, antiferromagnetic δ-Mn (lower in r²SCAN than its usual form) and α-rhombohedral B.", "Another structure of this formula, one from our own calculations in space group P2_12_12, lies 1 meV per atom below the crystal, which counts as a tie, and has nearly the same volume."]}, "run_times": {"this_property": ["r²SCAN single point, 13 runs (10 atoms): from 6 s (504 k-points, light settings) to 14 s (384 k-points, spin-polarised, light settings) on 4 vCPUs (AMD EPYC), summing to 2.1 min.", "r²SCAN single point, 11 runs (spin-polarised, light settings): from 5 s (10 atoms, 450 k-points) to 13 s (20 atoms, 180 k-points) on 16 vCPUs (AMD EPYC), summing to 88 s.", "r²SCAN relaxation (10 atoms, 540 k-points, 6 steps): 4 s on 16 vCPUs (AMD EPYC).", "r²SCAN single point with band energies, 2 runs (10 atoms, 588 k-points): 6 s (bands at 470 k-points) and 11 s (bands at 1,580 k-points) on 16 vCPUs (AMD EPYC).", "r²SCAN single point with band energies, 2 runs (10 atoms, 588 k-points): 6 s (bands at 25 k-points) and 9 s (bands at 40 k-points) on 4 vCPUs (AMD EPYC).", "The learned potential PET-OMat, first guess at the structure, which DFT may not use (10 atoms): 10 s on 4 vCPUs (AMD EPYC).", "r²SCAN single point, 10 runs (10 atoms): from 6 s (144 k-points, spin-polarised) to 13 s (384 k-points, spin-polarised, light settings) on 4 vCPUs (AMD EPYC), summing to 99 s.", "r²SCAN single point, 20 runs (spin-polarised): from 6 s (10 atoms, 450 k-points, light settings) to 5.8 min (80 atoms, 150 k-points) on 16 vCPUs (AMD EPYC), summing to 9.4 min.", "r²SCAN relaxation, 4 runs (spin-polarised): from 12 s (10 atoms, 540 k-points, 8 steps) to 3.8 min (80 atoms, 64 k-points, 6 steps) on 16 vCPUs (AMD EPYC), summing to 4.7 min.", "r²SCAN single point with band energies (10 atoms, 1,232 k-points, bands at 756 k-points, spin-polarised): 17 s on 16 vCPUs (AMD EPYC).", "The learned potential PET-OMat, relaxations of the shaken end members, with the choice of their supercell (80 atoms): 26 s on 4 vCPUs (AMD EPYC).", "icet and the learned potential PET-OMat, search for a special quasirandom structure, and its relaxation to start DFT from (80 atoms): 35 s on 4 vCPUs (AMD EPYC).", "Together these used 4.7 vCPU-hours.", "Its runs, timed or not, include those on its pure end members."]}}